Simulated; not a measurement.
{"formula": "BaSrMgSbP", "space_group": "Cmc2_1", "property": "spin–orbit splittings at the band edges", "method": {"name": "r²SCAN with spin–orbit coupling", "program": "dft", "known_error": "In our tests on 11 semiconductors with no atom heavier than tellurium, r²SCAN's split-off energies were typically 5% under the measured ones (in Carrier and Wei, arXiv:cond-mat/0403409), while its gaps are usually too narrow, and its spin splittings have had only one test against measurement (Sakano et al., arXiv:1205.3005)."}, "notes": ["The bands, and so the gap, were made self-consistent with spin–orbit coupling, with no atom moved.", "Coordinates of k are in the reciprocal axes of the conventional cell.", "The remaining notes are on the crystal's structure and ground state.", "Without spin–orbit coupling, a narrow gap in r²SCAN+rVV10 of a compound of Sb, Te, Hg or Tl can be too wide as well as too narrow."], "caution": "Some of these results are doubtful; see the notes after them.", "values": {"r²SCAN_gap_without_the_coupling_eV": 0.95, "r²SCAN_gap_with_the_coupling_eV": 0.89, "valence_top_at": "near k = (0.01, 0.02, 0)", "conduction_bottom_at": "zone-boundary point k = (0, 1, 0)", "valence_spin_splitting_meV": 9, "valence_spin_splitting_coefficient_α_eV_Å": 0.46, "conduction_spin_splitting_meV": 0, "conduction_spin_splitting_coefficient_α_eV_Å": 0.1}, "structure": {"cell": {"a": 4.579, "b": 17.342, "c": 8.055}, "sites": [["Ba", "4a", 0, 0.2185, 0], ["Sr", "4a", 0, 0.0365, 0.3668], ["Mg", "4a", 0, 0.4062, 0.2059], ["Sb", "4a", 0, 0.4329, 0.572], ["P", "4a", 0, 0.1592, 0.6277]], "relaxed_in": "r²SCAN+rVV10", "starting_structure": "a calculated one from the Open Quantum Materials Database"}, "ground_state": {"method": "r²SCAN+rVV10", "program": "dft", "energy_above_hull_meV_per_atom": 19, "magnetic_order": "none"}, "notes_on_the_results": {"notes": ["Without the coupling, the valence edge at Γ has three levels within 386 meV. With it, the second pair of levels there lies 325 meV lower than the first, and the third 510 meV lower. The closest fit to one threefold level has a split-off energy of 239 meV. That doesn't count as a value, since levels so far apart may be unrelated, and fit by chance.", "Without the coupling, the conduction edge isn't a threefold level that lies clear of the other bands, so it gets no split-off energy.", "Spins at the valence edge: the band's two branches lie 8.8 meV apart. The edge lies 0.012 Å⁻¹ from Γ, where time reversal makes them meet, and 2.4 meV higher than the band there. Near Γ they part by 2αk, with a linear coefficient α of 0.46 eV Å along [1 0 0], 0.05 along [0 1 0], and next to nothing at right angles to both. The spins keep mostly to one axis, along [0 1 0]. Their component along it makes up 99% of their squared length, with each direction of k weighted by its splitting squared. Rashba's pattern makes up 40% of the spins' squared length, with the same weights.", "Spins at the conduction edge: the band's two branches lie within 1 meV of each other. Near the zone-boundary point k = (0, 1, 0) they part by 2αk, with a linear coefficient α of 0.10 eV Å along [1 0 0], under 0.05 along [0 1 0], and next to nothing at right angles to both. The spins mix Rashba's pattern with Dresselhaus's. Their component along any one axis makes up at most 89% of their squared length, with each direction of k weighted by its splitting squared. Rashba's pattern makes up 81% of the spins' squared length, with the same weights."]}, "run_times": {"this_property": ["r²SCAN single point, 2 runs (10 atoms): 12 s (36 k-points) and 26 s (144 k-points) on 4 vCPUs (AMD EPYC).", "r²SCAN single point with band energies (10 atoms, 80 k-points, bands at 102 k-points): 17 s on 16 vCPUs (AMD EPYC).", "r²SCAN single point with band energies (10 atoms, 80 k-points, bands at 22 k-points): 29 s on 4 vCPUs (AMD EPYC).", "r²SCAN+SOC single point with band energies (10 atoms, 48 k-points, with a search for the band edges over many further k-points): 65 s on 16 vCPUs (AMD EPYC).", "Together these used 26 vCPU-minutes."]}}